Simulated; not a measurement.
{"formula": "HfTaSnC", "space_group": "P-3m1", "property": "orbital make-up of the electronic states", "method": {"name": "r²SCAN, with Löwdin's projections of the states", "program": "our DFT code", "known_error": "In our tests on 61 crystals, our DFT code and VASP agreed within 0.05 eV on a centre and 1 point on a share nine times in ten, but another choice of orbitals often changes a share by 10 to 60% of itself, and typically moves a centre by 0.1 eV, or by 0.3 for an early metal's d and 0.7 for a metal's p."}, "notes": ["Our DFT code projects the states on free atoms' orbitals, made orthogonal by Löwdin's method, and our own script averages over energy, so counts and shares are approximate.", "A shell's centre is the mean energy of the middle 80% of its filled states, over all its element's atoms, and its marks are the means around their 10% and 90% points. Its count includes its share of the bonds, so a formally empty shell has one too.", "Energies are from the Fermi level, and states are counted down to −17 eV. A shell may have gaps between its marks, so its centre is a mean and needn't be a level. Weight in a distant band can pull a mark far out, and the centre too.", "Densities of states are of both spins, and are converged to about 5%, except beside narrow peaks and in dips. Those at the Fermi level are averaged over about 0.1 eV, so beside a steep edge they take in its tail.", "The rest of the states lies in shells that aren't named, such as most elements' outer s, or in no orbital, as between the atoms. Most metals' empty p shells aren't projected on, so their neighbours' counts and shares take in part of that weight.", "These states are calculated without spin–orbit coupling, which would split Hf 5d, Sn 5p and Ta 5d.", "The remaining notes are on the crystal's structure and ground state.", "r²SCAN puts grey tin, the reference for Sn, about 0.1 eV per atom too far below white tin, the metal (against the real difference in Mehl et al., arXiv:2010.07168). So a metal's formation energy can be about 0.1 eV too high for each Sn atom, as our fit to measured intermetallics also finds, with a wide scatter. That changes its energy above the hull only where elemental Sn is a competing phase."], "values": {"filled_shells": {"Hf 5d": {"electrons_per_atom": 3.0, "centre_eV": -3.36, "lower_mark_eV": null, "upper_mark_eV": -0.8}, "Ta 5d": {"electrons_per_atom": 4.0, "centre_eV": -3.5, "lower_mark_eV": null, "upper_mark_eV": -0.5}, "Sn 5s": {"electrons_per_atom": 1.4, "centre_eV": -8.1, "lower_mark_eV": -10.6, "upper_mark_eV": -3.9}, "Sn 5p": {"electrons_per_atom": 2.8, "centre_eV": -3.7, "lower_mark_eV": null, "upper_mark_eV": -1.4}, "C 2p": {"electrons_per_atom": 3.3, "centre_eV": -4.56, "lower_mark_eV": -6.5, "upper_mark_eV": -3.0}}, "states_at_the_fermi_level_per_eV_per_atom": 0.32, "mean_states_per_eV_per_atom_in_ranges_from_the_fermi_level": {"−1.5 to 0 eV": 0.34, "−0.3 to 0 eV": 0.36, "0 to 0.3 eV": 0.34, "0 to 1.5 eV": 0.48}, "shares_at_the_fermi_level_percent": {"Ta 5d": 41, "Hf 5d": 30, "Sn 5p": 16, "C 2p": 6, "Sn 5s": 3, "the rest": 4}, "states_at_the_fermi_level_per_eV_per_atom_of_its_element": {"Hf 5d": 0.39, "Ta 5d": 0.52, "Sn 5s": 0.032, "Sn 5p": 0.21, "C 2p": 0.072}}, "structure": {"cell": {"a": 3.295, "c": 14.004}, "sites": [["Hf", "2d", "1/3", "2/3", 0.0885], ["Ta", "2d", "1/3", "2/3", 0.4206], ["Sn", "2d", "1/3", "2/3", 0.7417], ["C", "1a", 0, 0, 0], ["C", "1b", 0, 0, 0.5]], "relaxed_in": "r²SCAN", "starting_structure": "a calculated one from the Open Quantum Materials Database"}, "ground_state": {"method": "r²SCAN", "program": "our DFT code", "energy_above_hull_meV_per_atom": 71, "magnetic_order": "none"}, "notes_on_the_results": {"notes": ["Part of Hf 5d lies far down, among the s bands, which pull its lower mark down to −8.8 eV, so that isn't given as a value.", "Part of Ta 5d lies far down, among the s bands, which pull its lower mark down to −8.5 eV, so that isn't given as a value.", "Part of Sn 5p lies far down, among the s bands, which pull its lower mark down to −8.1 eV, so that isn't given as a value.", "Within 1.5 eV of the Fermi level the density of states, per eV and atom and averaged over about 0.1 eV, is highest (0.65) at +1.20 eV. Within 1.5 eV of the Fermi level it is lowest (0.25) at the lower end of that range."]}, "run_times": {"this_property": ["Our DFT code, r²SCAN single point with density of states (8 atoms, 432 k-points, 2,645-point k-mesh for the density of states): 15 s on 16 vCPUs (AMD EPYC)."]}}